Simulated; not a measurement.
{"formula": "LaAl2", "space_group": "Fd-3m", "property": "the elastic constants, and the bulk, shear and Young's moduli", "method": {"name": "small strains, starting from the crystal as relaxed in vdW-DF2", "program": "VASP 6.6.1", "run_in": "vdW-DF2", "as_run": ["VASP strained the relaxed crystal, in vdW-DF2."], "in_general": "The cell is strained slightly along each independent direction, its atoms are relaxed, and the elastic constants are read from the stresses, in the ground state's own method and magnetic order. The moduli are Hill's means for a dense polycrystal at 0 K. They say how a perfect crystal gives at first, and nothing of when it yields or breaks. Our DFT code, VASP or ABINIT gives the forces and stresses, and our own scripts fit the constants to them. Outside our DFT code they also relax the atoms, and they correct VASP's stress for its cutoff."}, "notes": ["VASP strained the relaxed crystal, in vdW-DF2."], "structure": {"origin_choice": 2, "cell": {"a": 8.277}, "sites": [["La", "8a", 0.125, 0.125, 0.125], ["Al", "16d", 0.5, 0.5, 0.5]], "relaxed_in": "vdW-DF2", "starting_structure": "a calculated one from the Materials Project"}, "values": {"bulk_modulus_in_GPa": 60, "shear_modulus_in_GPa": 40, "Young's_modulus_in_GPa": 97}, "notes_on_the_results": {"notes": ["Elastic constants in GPa (atoms relaxed under strains of about 2%): C₁₁ = 123, C₁₂ = 28.2, C₄₄ = 35.3.", "A polycrystal, by Hill's mean: bulk modulus 59.7 GPa, shear modulus 39.7 GPa, Young's modulus 97.4 GPa, Poisson's ratio 0.23."]}, "run_times": {"this_calculation": ["The learned potential PET-OMat, finite-difference Hessian to precondition DFT's relaxation, 2 runs (6 atoms): 7 to 8 s each on 4 vCPUs (Intel Xeon).", "VASP, vdW-DF2 relaxation in a fixed cell for the elastic constants, 2 runs (6 atoms, 12×12×12 k-mesh, 2 steps): 4.0 to 4.8 min each on 16 vCPUs (AMD EPYC).", "Together these used 2.3 vCPU-hours."]}}